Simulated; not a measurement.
{"formula": "CuMg2AlSe4", "space_group": "I-42m", "property": "point defect", "of": {"defect": "V on Mg's site"}, "method": {"name": "DD-RSH-CAM supercell at one k-point, with the atoms held where r²SCAN left them after a search in PBEsol, and corrected for its size", "program": "VASP 6.6.1, with our DFT code for the band gap and the permittivities, and pydefect 0.10.1 for the correction", "known_error": "Only four levels of V to Ni in semiconductors were checked, which were 0.5 eV from measured ones on average and up to 1.2."}, "notes": ["Charges from +3 to −3 were calculated, in a supercell of 48 atoms whose images lie 10.8 Å apart. There, at one mean-value k-point, away from Γ, VASP relaxed 40 defect structures with PBEsol, and then, with r²SCAN, the best at each charge that the defect held. A relaxation stops, often at its first step in the second functional, once it is predicted to gain under 4 meV more in the first or 8 meV in the second, and that gain is counted. One that runs out of steps may have up to 50 meV left. The size correction (after Kumagai and Oba) uses a static permittivity of 7.5 to 7.7 by axis.", "Where V has a partly filled d or f shell, its levels are less sure, since its structures and spins come from semilocal functionals, and a hybrid too can misplace such a shell.", "Only the nearest neighbours are listed, so longer bonds may be left out.", "The remaining notes are on the crystal's structure and ground state.", "r²SCAN puts Cu's and Ag's filled d levels too high, so such a compound's gap is typically 0.6 to 1.1 eV too narrow, and can close."], "caution": "Some of these results are doubtful; see the notes after them.", "values": {"host_band_gap_eV": 3.69, "stable_charges": [3, 1, 0], "transition_levels": [{"charges": "+3/+1", "above_valence_band_eV": 0.98, "below_conduction_band_eV": 2.71}, {"charges": "+1/0", "above_valence_band_eV": 1.08, "below_conduction_band_eV": 2.61}]}, "structure": {"cell": {"a": 5.767, "c": 11.493}, "sites": [["Cu", "2a", 0, 0, 0], ["Mg", "4d", 0, 0.5, 0.25], ["Al", "2b", 0, 0, 0.5], ["Se", "8i", 0.2457, 0.2457, 0.3844]], "relaxed_in": "r²SCAN", "starting_structure": "a calculated one from the Alexandria database"}, "ground_state": {"method": "r²SCAN", "program": "our DFT code", "energy_above_hull_meV_per_atom": 18, "magnetic_order": "none"}, "notes_on_the_results": {"notes": ["VASP then ran DD-RSH-CAM on eight of the defect's structures and on the perfect cell, with the atoms held. Those are the states that were stable in r²SCAN or might become so, with any other spin that lay lowest in PBEsol but that neither of the two could hold, and the hybrid hasn't tested any other charge. The valence-band top is the perfect cell's highest level, moved by r²SCAN's step from its k-point to the true top, and the gap of 3.7 eV is DD-RSH-CAM's by our DFT code. DD-RSH-CAM's share of exact exchange falls from 100% at short range to 18% at long range, which is the inverse of the crystal's electronic permittivity, and is half way between at 0.4 Å. In our tests DD-RSH-CAM gives Cu₂O its measured gap, but makes those of CuCl, CuBr and CuI 0.5 to 0.8 eV too wide.", "As the Fermi level rises through the gap, the defect's charge goes from +3 to +1, then 0. (+3/+1) lies 0.98 eV above the valence-band top and 2.71 eV below the conduction-band bottom. It takes more than one electron at once (negative U), and there the charge +2 lies 0.49 eV higher. (+1/0) lies 1.08 eV above the valence-band top and 2.61 eV below the conduction-band bottom. No negative state was found to be stable in the gap (though the crossing (0/−1) lies only 0.43 eV inside the conduction band).", "Counting from the valence-band top, the study from r²SCAN's energies, in HSE06's gap of 2.7 eV, has (+1/0) at 1.41 eV. That puts (+1/0) 1.30 eV below HSE06's conduction-band bottom.", "At a charge of +3, with two unpaired electrons and 95% of the atoms' spin on one V and two Cu, it has 4 Se at 2.39 Å, where Mg had 4 Se at 2.56 Å. At a charge of +1, with two unpaired electrons and 93% of the atoms' spin on one V, it has 4 Se at 2.48 Å, where Mg had 4 Se at 2.56 Å. At a charge of 0, with three unpaired electrons and 98% of the atoms' spin on one V, it has 4 Se at 2.57 Å, where Mg had 4 Se at 2.56 Å.", "At a charge of +3, DD-RSH-CAM leaves a force of 1.5 eV/Å, net of any in the perfect cell, on an atom, so that state might gain up to some tenths of an eV by relaxing."]}, "run_times": {"this_property": ["Our DFT code, r²SCAN DFPT permittivity and Born charges with their ground state (8 atoms, 75 k-points, further k-points of its own for the field's response): 65 s on 4 vCPUs (AMD EPYC).", "Our DFT code, RPA@r²SCAN dielectric matrix at one q-point with its ground state (8 atoms, 4 k-points, 797 empty bands, 150 eV screening cutoff): 19 s on 16 vCPUs (AMD EPYC).", "Our DFT code, DD-RSH-CAM single point (8 atoms, 75 k-points): 44 s on 16 vCPUs (AMD EPYC).", "Our DFT code, DD-RSH-CAM's screened stand-in single point with band energies (8 atoms, 75 k-points, bands at 2 k-points): 61 s on 16 vCPUs (AMD EPYC).", "Our DFT code, r²SCAN single point (8 atoms, 75 k-points): 10 s on 4 vCPUs (AMD EPYC).", "Our DFT code, HSE06 single point with band energies (8 atoms, 75 k-points, bands at 2 k-points): 40 s on 16 vCPUs (AMD EPYC).", "Our DFT code, r²SCAN single point with band energies (8 atoms, 5×5×5 k-mesh, bands at 4 k-points): 11 s on 4 vCPUs (AMD EPYC).", "Our DFT code, r²SCAN DFPT Γ-point phonons, permittivity and Born charges with their ground state (8 atoms, 75 k-points, further k-points of its own for the field's response): 34 s on 16 vCPUs (AMD EPYC).", "pydefect, finite-size charge corrections, 49 runs: 2 to 7 s each on 4 vCPUs, summing to 2.1 min.", "Its runs, timed or not, include those on the perfect crystal, and the semilocal search for the defect's structures."]}}